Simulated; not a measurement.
{"property": "capture of carriers at a defect's level", "host": "α-quartz SiO₂", "formula": "SiO2", "space_group": "P3_221", "defect": "B on a site of Si next to Hf on a site of Si", "symbol": "B_Si–Hf_Si", "level": "(0/-1)", "series": ["Capture at the levels of B_Si–Hf_Si in α-quartz SiO₂", "Capture at the (0/-1) level of B_Si in α-quartz SiO₂, alone and with a neighbouring defect", "Capture at the (0/-1) level of Hf_Si in α-quartz SiO₂, alone and with a neighbouring defect"], "method": "Every value is calculated by DFT, and not measured, in our plane-wave PAW DFT code. Each is under its method's name: the screened hybrid HSE06; DD-r²SCAN, which is r²SCAN with a share of 1/ε∞ = 0.417 of unscreened exact exchange; the middle-range hybrid HISS; or plain r²SCAN, whose gap is too narrow. The cell has 144 sites, on r²SCAN's lattice, with one mean-value k-point and smooth cutoffs centred on 510 eV (HSE06 and HISS) and 540 eV (DD-r²SCAN and r²SCAN). Each charge's start came from a search of many sites, shapes and spins in r²SCAN and HSE06, on an earlier build. HSE06 relaxed those starts. To find two states that a downhill path joins, one charge's structure is then given the other charge and relaxed. Each method relaxed both states at those spins, and followed each along the line through the minima, with closed shells kept unpolarised. Lower electronic states were searched for at both minima's structures, and not at the other points. The points take a looser SCF tolerance than the default, which moved a test's energy by under 0.2 meV. Where the carrier leaves its orbital on the defect, the difference of the two curves is extended as a straight line. Levels have Kumagai and Oba's correction (Phys. Rev. B 89, 195205), and count from that method's own band edges. The ions beyond the cell are added, as a second vibration that a point charge displaces, to the relaxation energies, Huang–Rhys factors, light, barriers and cross-sections. Cross-sections follow Alkauskas, Yan and Van de Walle (Phys. Rev. B 90, 075202), on each method's anharmonic curves. All take HSE06's electron–phonon coupling with the bands within 26 meV of the edge, uncorrected for the cell's charge, and a point charge's Sommerfeld factor at HSE06's harmonic mean mass. That analysis is by our own code. There is no spin–orbit coupling, dispersion term, vibrational entropy or narrowing of the gap by vibrations.", "lab_check": {"result": "This kind missed most of the marks that were set before it was compared with measurements. Only its levels passed. The figures are HSE06's, mostly for Si, Ge and GaN, and no gate oxide or silicon nitride was checked.", "levels": "Passed in HSE06 and DD-r²SCAN, and missed in the other two. 55 of 57 were found, and missed by 0.13 eV on average (10% of the gap), and by up to 0.67. DD-r²SCAN's missed by 0.13, HISS's by 0.18 and r²SCAN's by 0.28. Differences within a host missed by 0.14 eV, which is 90% of their mean size, though those over 0.2 eV had the right sign in 93% of pairs. The only three in oxides (Ga₂O₃ and ZnO) were all about 0.4 eV too shallow (34 to 71% of their depth). HSE06's gaps of GaN and AlN are 8% too narrow, and the other hybrids' 5 to 16% too wide. Oxides' gaps may be further off.", "relaxation_energies": "Missed. 20 were too large by 0.17 eV on average (53% of the measured mean), as an offset and not a factor, and the other hybrids' were larger still. In GaN about 0.07 eV of that comes from how the measured ones are defined. Changes within a host were good to 28%, and those over 0.1 eV had the right sign in 96% of pairs. Ten phonon energies were 37% too low, largely as they leave out the ions beyond the cell.", "light": "Missed. All 16 energies were too low, by 0.45 eV on average (17%; DD-r²SCAN's missed by 12% and HISS's by 11%) and by up to 1.3 in ZnO, though changes over 0.2 eV within a host all had the right sign. Ten widths in GaN were within 11% on average, but their order was unreliable.", "cross_sections": "Missed badly. 30 of 44 got a value. The 16 that release under three times their relaxation energy were off by a median factor of 10, and by up to 10⁵. The other 14 were off by a median factor of about 6,000, and by up to 10¹⁰ or more, nearly all too low, as were all 7 at attractive centres.", "barriers": "Missed. The cross-sections' own had a value for only 11, which missed by 0.02 eV on average, or as much as their size. Of the 16 classical barriers on the curves, 8 were under 0.1 eV, and the rest were 0.12 to 2.3 eV. So a high barrier or a small cross-section here doesn't show that the real capture is slow."}, "known_error": "A random sample, of 69 levels of 25 defects, was repeated in HSE06 in a cell about twice as large, at one k-point. In gaps over 2 eV the levels moved by 0.3% of the gap on average, the relaxation energies by 1.5% of their mean and the barriers by 5% of theirs. In narrower gaps those were 1.3%, 7% and 27%, the last mostly in a few cases. Cross-sections typically moved under twofold, but at worst by over 10⁵ (in Ge). By the later, fuller set of those repeats, about one in nine distances between the minima, and one in seven Huang–Rhys factors, moved by 10% or more. Searching 26 crossings in all coordinates changed their barriers by about 20% of their mean, and lowered 5 by over 0.1 eV. In a small cell, VASP's HSE06 repeated 172 sums of the two relaxation energies to 0.3% of their mean in the wider gaps, and to 0.5% in the narrower. In one more it ended in another electronic state, and was 55% higher. A barrier that rests on an extended curve is rough. Searching 61 defects again, with three times the random moves, found a lower state at 7 of their 183 stable charges (4%).", "definitions": "Q is the mass-weighted distance along the straight line from the higher charge's minimum (x = 0) to the lower's (x = 1). A charge's relaxation energy is its energy at the other's structure above its own minimum. Its phonon energy is from the cell's curvature along Q about that minimum, and its Huang–Rhys factor counts the phonons in its relaxation. A barrier on the curves is the least classical energy at which the two states meet, with the carrier at its band's edge. Tunnelling or a crossing off the line can make a real activation energy far lower, and a repulsive centre's field adds to it. Marcus's is (released − λ)²/4λ, for the mean relaxation energy λ, where the two are within twofold. A capture is inverted if it releases more than the final charge's relaxation energy. Light's energies are vertical ones, between the level and that band's edge. They're given where they lie in the gap and both charges keep the carrier on the defect, and don't show that it glows. A width is at half height, for a Gaussian. It takes one vibration along the line for all those in the cell, and so is narrower than they would give wherever soft and stiff ones both take part. A cross-section is for direct capture by many phonons alone, into one final structure, and is the coefficient over √(3kT/m), with the density-of-states mass. It leaves out capture through excited or hydrogen-like states, other vibrations, Auger capture and light, so a real one can be far larger. The carrier is taken to be in its band, though many oxides trap holes by themselves. A host's atom between the sites, with an empty site beside it, has sometimes just swung aside by about 1 Å, with its bonds whole. A small v is a vacancy.", "notes_with_values_in_HSE06_unless_they_name_another_method": ["Some of these results are doubtful; see the notes after them."], "band_gap_eV": {"HSE06": 7.82, "DD-r²SCAN": 10.58, "HISS": 8.97, "r²SCAN": 6.61}, "level_above_valence_band_eV": {"HSE06": 2.07, "DD-r²SCAN": 3.76, "HISS": 2.63, "r²SCAN": 1.31}, "distance_between_the_minima_u½Å": {"HSE06": 3.7, "DD-r²SCAN": 5.93, "HISS": 5.95, "r²SCAN": 2.99}, "longest_move_of_an_atom_Å": {"HSE06": 0.37, "DD-r²SCAN": 0.52, "HISS": 0.51, "r²SCAN": 0.31}, "part_of_each_relaxation_energy_from_ions_beyond_the_cell_eV": 0.33, "states": [{"charge": 0, "net_spin_μB": 1, "structure_in_HSE06": "One B lies on a 4-fold site of Si, with 4 O at 1.40 to 1.50 Å. One Hf lies 0.33 Å from a 4-fold site of Si, with 4 O at 1.91 to 2.04 Å. Those two atoms are 2.98 Å apart.", "relaxation_energy_eV": {"HSE06": 1.09, "DD-r²SCAN": 1.5, "HISS": 1.39, "r²SCAN": 0.74}, "phonon_energy_meV": {"HSE06": 26, "DD-r²SCAN": 19, "HISS": 19, "r²SCAN": 26}, "Huang_Rhys_factor": {"HSE06": 32.0, "DD-r²SCAN": 63.0, "HISS": 58.0, "r²SCAN": 18.0}}, {"charge": -1, "net_spin_μB": 0, "structure_in_HSE06": "One B lies on a 4-fold site of Si, with 4 O at 1.45 to 1.48 Å. One Hf lies on a 4-fold site of Si, with 4 O at 1.88 to 1.94 Å. Those two atoms are 3.06 Å apart.", "relaxation_energy_eV": {"HSE06": 1.76, "DD-r²SCAN": 1.71, "HISS": 1.74, "r²SCAN": 1.49}, "phonon_energy_meV": {"HSE06": 31, "DD-r²SCAN": 19, "HISS": 19, "r²SCAN": 34}, "Huang_Rhys_factor": {"HSE06": 49.0, "DD-r²SCAN": 75.0, "HISS": 75.0, "r²SCAN": 37.0}}], "electron_capture": {"reaction": "B_Si–Hf_Si(0) + e⁻ → B_Si–Hf_Si(-1)", "centre": "neutral", "energy_released_eV": {"HSE06": 5.76, "DD-r²SCAN": 6.82, "HISS": 6.35, "r²SCAN": 5.3}, "barrier_rests_on_an_extended_curve_in": "r²SCAN", "barrier_on_the_curves_eV": {"DD-r²SCAN": "over 2.5", "HISS": "over 2.5"}, "Marcus's_barrier_eV": {"HSE06": "over 2.5", "DD-r²SCAN": "over 2.5", "HISS": "over 2.5"}, "emitted_light_eV": {"HSE06": 4.0, "DD-r²SCAN": 5.11, "HISS": 4.61, "r²SCAN": 3.81}, "its_width_at_0_K_eV": {"HSE06": 0.69, "DD-r²SCAN": 0.59, "HISS": 0.59, "r²SCAN": 0.69}, "absorbed_light_that_frees_the_carrier_eV": {"HSE06": 6.85, "DD-r²SCAN": 8.32, "HISS": 7.74, "r²SCAN": 6.04}, "doubts_on_the_cross_section": "In HSE06 the capture releases over three times its relaxation energy, where one vibration gives far too little, and other routes usually take over.", "direct_multiphonon_cross_section_at_300_K_cm²": {"HSE06": "under 1e-24", "DD-r²SCAN": "under 1e-24", "HISS": "under 1e-24", "r²SCAN": "under 1e-24"}, "in_HSE06": {"coupling_eV_per_u½Å": 0.065, "coupling_taken_at": "B_Si–Hf_Si(-1)", "Sommerfeld_factor_at_300_K": 1.0}}, "hole_capture": {"reaction": "B_Si–Hf_Si(-1) + h⁺ → B_Si–Hf_Si(0)", "centre": "attractive", "energy_released_eV": {"HSE06": 2.07, "DD-r²SCAN": 3.76, "HISS": 2.63, "r²SCAN": 1.31}, "barrier_rests_on_an_extended_curve_in": "DD-r²SCAN, HISS and r²SCAN", "barrier_on_the_curves_eV": {"HISS": "0.3 to 0.5, by where the extension begins"}, "Marcus's_barrier_eV": {"HSE06": 0.07, "DD-r²SCAN": 0.72, "HISS": 0.18}, "emitted_light_eV": {"HSE06": 0.97, "DD-r²SCAN": 2.26, "HISS": 1.24, "r²SCAN": 0.57}, "its_width_at_0_K_eV": {"HSE06": 0.51, "DD-r²SCAN": 0.55, "HISS": 0.52}, "absorbed_light_that_frees_the_carrier_eV": {"HSE06": 3.82, "DD-r²SCAN": 5.47, "HISS": 4.36, "r²SCAN": 2.8}, "doubts_on_the_cross_section": "With the coupling at B_Si–Hf_Si(-1) instead, HSE06 gives 1.7e-17 cm². An attractive centre often captures much faster through its hydrogen-like states. A value over 1.0e-14 cm² passes what s-wave scattering allows at 300 K, so it only shows that the capture is very fast.", "direct_multiphonon_cross_section_at_300_K_cm²": {"HSE06": 2.4e-15, "DD-r²SCAN": 4.2e-21, "r²SCAN": 6.6e-14}, "its_range_among_the_hybrids_in_decades": 5.8, "in_HSE06": {"coupling_eV_per_u½Å": 0.018, "coupling_taken_at": "B_Si–Hf_Si(0)", "Sommerfeld_factor_at_300_K": 63.0, "coefficient_at_300_K_cm³_per_s": 1.4e-08, "cross_section_cm²": {"150 K": 3.8e-15, "450 K": 2.3e-15}, "its_activation_energy_near_300_K_eV": -0.01}}, "agreement_between_methods": {"the_level_lies": {"in the gap's lower half": "HSE06, DD-r²SCAN, HISS and r²SCAN"}, "the_lower_barrier_on_the_curves_is": {"the hole's": "HSE06, DD-r²SCAN and r²SCAN"}, "the_electron's_capture_is": {"inverted": "HSE06, DD-r²SCAN, HISS and r²SCAN"}, "the_hole's_capture_is": {"inverted": "HSE06, DD-r²SCAN, HISS and r²SCAN"}, "range_of_λ_among_the_hybrids_as_percent_of_its_mean": 12}, "atoms_in_HSE06": {"orbital_that_takes_the_carrier": "By Löwdin's projections at x = 0.5 and one k-point, which can make like atoms differ, it has 50% on O3 (mostly p), 32% on O4 (mostly p), 6% on O1 (mostly p) and 5% on Hf1 (mostly d), and 0% on the half of the atoms that is furthest from the defect.", "bonds_and_near_distances_that_change_most_Å_from_0_to_-1": ["O2–Hf1 2.904 → 3.247", "O3–O4 2.08 → 2.35", "O3–Hf1 2.036 → 1.878", "O1–B1 1.397 → 1.462", "O4–Si2 1.646 → 1.588", "O2–B1 1.445 → 1.485", "Si1–O2 1.622 → 1.586"], "columns": "atom | place at x = 0, in Å from the defect's middle | move to x = 1, in Å | moments at x = 0 and 1, in μB | Bader charges likewise", "nearest_atoms": ["B1 | -0.48 1.06 0.93 | 0.03 0.12 -0.12 | 0.01 0.00 | 2.46 2.46", "Hf1 | 0.48 -1.06 -0.93 | -0.03 -0.07 -0.05 | 0.03 0.00 | 2.74 2.71", "O1 | -1.22 0.90 2.10 | 0.01 -0.12 -0.11 | 0.01 0.00 | -1.65 -1.65", "O2 | 0.94 0.93 1.14 | 0.04 0.29 0.06 | 0.00 0.00 | -1.65 -1.65", "O3 | -0.94 0.17 -0.15 | 0.30 0.04 -0.10 | 0.53 0.00 | -1.07 -1.43", "O4 | -0.76 2.24 0.05 | -0.12 0.25 0.25 | 0.38 0.00 | -1.33 -1.65", "O5 | 1.61 -0.48 -2.35 | 0.00 -0.05 -0.06 | 0.01 0.00 | -1.49 -1.52", "O6 | 1.64 -1.93 0.31 | 0.01 0.03 0.02 | 0.00 0.00 | -1.49 -1.52", "O7 | -0.50 -2.47 -1.78 | -0.11 -0.07 -0.01 | 0.00 0.00 | -1.49 -1.52", "Si1 | 1.97 0.72 2.38 | -0.02 0.10 0.02 | 0.00 0.00 | 3.34 3.34", "Si2 | -1.74 2.94 -1.07 | 0.03 0.04 0.11 | 0.02 0.00 | 3.34 3.34"]}, "curves_in_HSE06": {"columns": "x | Q in u½Å | the cell's energy in eV above its own minimum, of B_Si–Hf_Si(0) | of B_Si–Hf_Si(-1). Brackets mark a point that the curve leaves out, as one charge's electrons are changing their state there or before it, and a dash one that wasn't obtained.", "points": ["-1.52 | -5.61 | 2.600 | 7.475", "-1.11 | -4.11 | 1.397 | 5.581", "-0.73 | -2.71 | 0.603 | 3.949", "-0.37 | -1.37 | 0.153 | 2.581", "0.00 | 0.00 | 0.000 | 1.425", "0.25 | 0.92 | 0.065 | 0.819", "0.50 | 1.85 | 0.245 | 0.371", "0.75 | 2.77 | 0.498 | 0.094", "1.00 | 3.70 | 0.760 | 0.000", "1.31 | 4.83 | 1.157 | 0.146", "1.62 | 5.99 | 1.786 | 0.605", "1.94 | 7.17 | (2.705) | 1.402", "2.27 | 8.41 | – | 2.598"]}, "host_crystal": {"primitive_cell_Å": ["4.9192 0.0000 0.0000", "-2.4596 4.2602 0.0000", "0.0000 0.0000 5.4160"], "supercell_matrix": [[-2, 1, 0], [-2, -3, 0], [2, 1, 2]], "nearest_image_Å": 13, "means_over_directions_in_r²SCAN": {"optical_permittivity": 2.4, "static_permittivity": 4.5, "mean_longitudinal_optical_phonon_meV": 124}, "masses_of_one_band_and_valley_in_HSE06": {"electron": {"density_of_states": 0.49, "harmonic_mean": 0.49}, "hole": {"density_of_states": 4.2, "harmonic_mean": 3.0}}}, "notes_on_the_results": {"notes_with_values_in_HSE06_unless_they_name_another_method": ["A level that involves a strongly relaxed state can depend on the cell. "]}, "run_times": ["HSE06 relaxation and search for lower electronic states in our DFT code, 3 runs (144 atoms): 18 to 30 s each on one H100.", "HSE06 in our DFT code: both charges' relaxations, the points of both curves, and the searches for lower electronic states (144 atoms): 152 s on one H100.", "HSE06 relaxation of the perfect supercell, and band edges in the primitive cell, in our DFT code (144 atoms): 15 s on one H200.", "HSE06 electron–phonon couplings with the band edges in our DFT code (144 atoms): 121 s on one H100.", "DD-r²SCAN in our DFT code: both charges' relaxations, the points of both curves, and the searches for lower electronic states (144 atoms): 245 s on one H100.", "DD-r²SCAN relaxation of the perfect supercell, and band edges in the primitive cell, in our DFT code (144 atoms): 14 s on one H200.", "HISS in our DFT code: both charges' relaxations, the points of both curves, and the searches for lower electronic states (144 atoms): 327 s on one H100.", "HISS relaxation of the perfect supercell, and band edges in the primitive cell, in our DFT code (144 atoms): 24 s on one H200.", "r²SCAN in our DFT code: both charges' relaxations, the points of both curves, and the searches for lower electronic states (144 atoms): 660 s on 32 vCPUs (AMD EPYC 9755).", "r²SCAN relaxation of the perfect supercell, and band edges in the primitive cell, in our DFT code (144 atoms): 10 s on 32 vCPUs (AMD EPYC)."]}